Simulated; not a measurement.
{"formula": "Ce2UTaN4", "space_group": "P2/m", "property": "relaxed structure and formation energy", "method": {"name": "r²SCAN", "program": "dft", "known_error": "On compounds of Pa to Cm in our tests, with or without rVV10, it missed over 50 measured formation enthalpies by 0.07 to 0.08 eV per atom and 147 volumes by 2.2% on average. Its competing phases and elements may have used any of our builds. Put on one zero, their energies agreed within 0.13 meV per atom in nine of ten, but about one magnetic run in fifty ended in another state."}, "notes": ["A learned potential took the relaxation's first steps, and DFT finished it. No distortion of lower symmetry was looked for, except any that an order of spins or orbitals brings, so the crystal may be unstable against one.", "The values with spin–orbit coupling rest on a further run, with no atom moved and the spins started along c. All the others leave it out. With Pa to Cm we haven't tested the coupling's effect on the formation energy against measurement, and it can differ much between functionals and between programs.", "The hull is built from a list of measured and predicted phases of these elements, in the same method. Most of those were relaxed by a learned potential and then loosely by DFT, which in a few left the potential's cell as it was.", "In our tests the cohesive energies of 22 transition metals missed by 0.4 eV per atom on average, and a compound carries its elements' errors in proportion.", "In our tests the cohesive energies of Th to Cm missed by up to 1 eV per atom.", "The states at the Fermi level are averaged over about 0.1 eV.", "A label such as Ce1 counts that element's sites, in the structure's order.", "The formation energy is relative to fcc Ce, α-U, bcc Ta and N₂ molecules.", "Our list of phases has no other structure of this formula, so none was compared.", "r²SCAN leaves the 4f electron of trivalent Ce at the Fermi level, which can make an insulator a metal. A partly filled 4f shell has several states in r²SCAN, and a calculation can end in one that is up to 0.1 eV per atom above the lowest.", "A partly filled 5f shell has several states in r²SCAN, and a calculation can end in one that is up to 0.1 eV per atom above the lowest, with another gap and another ranking of the magnetic orders. In our tests, r²SCAN's volumes for metals with moments on uranium ran from 4% too small to 7% too large. In our tests against measurement, r²SCAN bound U₂N₃ too strongly, by 0.12 to 0.15 eV per atom, though it had UN's formation energy right.", "The moments on uranium are the spins alone, without the orbital moment, which opposes the spin and is usually as large or larger. The real moments on uranium, and their order, may be quite different, and in many such metals they vanish.", "Uranium has no stable isotope, so this crystal is radioactive.", "DFT can miss strong correlation in the 5f bands of uranium, so the real states at the Fermi level may be quite different.", "r²SCAN can give a metal moments that are too large, or that the real one lacks, and can choose the wrong order.", "The moment on Ce is the spin alone, without the orbital moment, which opposes the spin and is usually larger."], "caution": "Some of these results are doubtful; see the notes after them.", "structure": {"cell": {"a": 5.825, "b": 3.344, "c": 6.003, "beta": 107.97}, "sites": [["Ce", "1a", 0, 0, 0], ["Ce", "1e", 0.5, 0.5, 0], ["U", "1f", 0, 0.5, 0.5], ["Ta", "1g", 0.5, 0, 0.5], ["N", "2m", 0.2567, 0, 0.7122], ["N", "2n", 0.2795, 0.5, 0.2955]], "relaxed_in": "r²SCAN", "before_relaxation": {"source": "a calculated one from the Alexandria database", "space_group": "P2/m", "cell": {"a": 5.795, "b": 3.37, "c": 5.99, "beta": 108.33}, "sites": [["Ce", "1a", 0, 0, 0], ["Ce", "1e", 0.5, 0.5, 0], ["U", "1f", 0, 0.5, 0.5], ["Ta", "1g", 0.5, 0, 0.5], ["N", "2m", 0.2524, 0, 0.7143], ["N", "2n", 0.2737, 0.5, 0.2916]]}}, "values": {"formation_energy_eV_per_atom": -1.572, "energy_above_hull_meV_per_atom": 33, "cohesive_energy_eV_per_atom": 6.64, "band_gap_eV": 0.0, "states_at_fermi_level_per_eV_per_atom": 0.67, "unenhanced_sommerfeld_coefficient_mJ_per_K2_per_mol_of_atoms": 1.58, "density_g_per_cm3": 11.28, "volume_Å3_per_atom": 13.9, "magnetic_order": "ferrimagnetic", "kind_of_order_is_decided_in_this_method": false, "net_moment_μB_per_formula_unit": 0.66, "formation_energy_with_spin_orbit_eV_per_atom": -1.59, "band_gap_with_spin_orbit_eV": 0.0, "states_at_fermi_level_with_spin_orbit_per_eV_per_atom": 0.79, "dimensions_of_bonding": 3, "is_polar": false, "nearest_neighbours_Å": {"Ta–N": 2.18, "U–N": 2.32, "Ce–N": 2.49}, "neighbours": {"Ce1": "6 N at 2.61 Å, 6 Ce (2 at 3.34 and 4 at 3.36 Å), 4 U at 3.44 Å and 2 Ta at 3.48 Å [CeN₆ octahedron, angles 80 to 100°]", "Ce2": "6 N (2 at 2.49 and 4 at 2.51 Å), 6 Ce (2 at 3.34 and 4 at 3.36 Å), 4 Ta at 3.44 Å and 2 U at 3.48 Å [CeN₆ octahedron, angles 79 to 101°]", "U": "6 N (2 at 2.32 and 4 at 2.34 Å), 2 U at 3.34 Å, 4 Ta at 3.36 Å and 6 Ce (4 at 3.44 and 2 at 3.48 Å) [UN₆ octahedron, angles 82 to 98°]", "Ta": "6 N (2 at 2.18 and 4 at 2.23 Å), 2 Ta at 3.34 Å, 4 U at 3.36 Å and 6 Ce (4 at 3.44 and 2 at 3.48 Å) [TaN₆ octahedron, angles 83 to 97°]", "N1": "1 Ta at 2.18 Å, 2 U at 2.34 Å and 3 Ce (2 at 2.51 and 1 at 2.61 Å)", "N2": "2 Ta at 2.23 Å, 1 U at 2.32 Å and 3 Ce (1 at 2.49 and 2 at 2.61 Å)"}, "lowest_mixture_of_other_formulas": [{"formula": "Ce5UN6", "space_group": "C2/m", "share_of_atoms": 0.5, "formation_energy_eV_per_atom": -1.694, "structure_is_from": "Alexandria"}, {"formula": "UTaN2", "space_group": "Pnma", "share_of_atoms": 0.333, "formation_energy_eV_per_atom": -1.486, "structure_is_from": "the Materials Project"}, {"formula": "CeTaN2", "space_group": "Pnma", "share_of_atoms": 0.167, "formation_energy_eV_per_atom": -1.575, "structure_is_by_analogy": true}], "energy_above_that_mixture_meV_per_atom": 33}, "notes_on_the_results": {"notes": ["Through its 6 N, Ce1 shares edges with 6 Ce, 4 U and 2 Ta, and corners with 6 Ta. Through its 6 N, Ce2 shares edges with 6 Ce, 2 U and 4 Ta, and corners with 6 U. Through its 6 N, U shares edges with 6 Ce, 2 U and 4 Ta, and corners with 6 Ce. Through its 6 N, Ta shares edges with 6 Ce, 4 U and 2 Ta, and corners with 6 Ce.", "The magnetic order is undecided, since the lowest states are too close to rank with confidence."]}, "run_times": {"relaxation_and_ground_state": ["The learned potential PET-OMat, first guess at the structure, which DFT may not use (8 atoms): 8 s on 4 vCPUs (AMD EPYC).", "r²SCAN single point, 2 runs (8 atoms): 15 s (384 k-points, light settings) and 30 s (80 k-points, spin-polarised) on 4 vCPUs (Intel Xeon).", "r²SCAN single point, 17 runs (spin-polarised): from 9 s (8 atoms, 448 k-points, light settings) to 95 s (16 atoms, 192 k-points, light settings) on 16 vCPUs (Intel Xeon), summing to 11 min.", "r²SCAN relaxation, 4 runs (spin-polarised): from 1.7 min (16 atoms, 168 k-points, 6 steps) to 7.7 min (8 atoms, 768 k-points, 5 steps) on 16 vCPUs (Intel Xeon), summing to 17 min.", "r²SCAN single point (16 atoms, 192 k-points, spin-polarised, light settings): 2.6 min on 16 vCPUs (Intel Xeon).", "r²SCAN single point with band energies (8 atoms, 768 k-points, bands at 514 k-points, spin-polarised): 72 s on 16 vCPUs (Intel Xeon).", "r²SCAN single point with density of states (8 atoms, 180 k-points, 1,440-point k-mesh for the density of states, spin-polarised): 18 s on 16 vCPUs (Intel Xeon).", "r²SCAN+SOC single point with density of states (8 atoms, 180 k-points, 1,440-point k-mesh for the density of states): 80 s on 16 vCPUs (Intel Xeon).", "Together these used 8.9 vCPU-hours."]}}